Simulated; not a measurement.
{"formula": "Mn5O9F", "space_group": "P1", "property": "electric field gradients and quadrupole couplings", "method": {"name": "r²SCAN+U+rVV10 (U = 1.7 eV on Mn)", "program": "dft", "known_error": "In our tests on 74 crystals, none a known magnet or with a U, 83 quadrupole couplings lay typically 10% from the measured ones, but small ones can be far off, and in four salts with nearly degenerate d orbitals Fe's Mössbauer splittings were mostly 1.6 to 3 times too large."}, "notes": ["The gradients are for atoms at rest. Vzz is the tensor's principal value of largest size. A coupling is the size of eQVzz/h, for the isotope's tabulated quadrupole moment Q (Stone, IAEA, INDC(NDS)-0833, 2021). A site's number counts its element's sites in the structure's order.", "The gradients are those of the magnetic state, whose order, uneven filling of the orbitals or slight distortion can give a site a gradient or an asymmetry that the structure's symmetry forbids. Where it makes a site's atoms differ, the largest is given. An NQR line leaves out the hyperfine field of that order, which would split it.", "The remaining notes are on the crystal's structure and ground state.", "In our tests on oxides, the gap in r²SCAN with a U missed measured ones by 0.5 eV on average, and was about as often too wide as too narrow.", "r²SCAN+U+rVV10 can choose the wrong magnetic order, or give one to a crystal that really has none."], "caution": "Some of these results are doubtful; see the notes after them.", "structure": {"cell": {"a": 4.676, "b": 5.007, "c": 7.682, "alpha": 71.97, "beta": 70.06, "gamma": 79.68}, "sites": [["Mn", "1a", 0, 0, 0], ["Mn", "1a", 0.0001, 0.415, 0.2083], ["Mn", "1a", 0.978, 0.7953, 0.4211], ["Mn", "1a", 0.9912, 0.1969, 0.6113], ["Mn", "1a", 0.9964, 0.5902, 0.8116], ["O", "1a", 0.2009, 0.8408, 0.5757], ["O", "1a", 0.2033, 0.4463, 0.3755], ["O", "1a", 0.2137, 0.243, 0.767], ["O", "1a", 0.216, 0.655, 0.9678], ["O", "1a", 0.7642, 0.5153, 0.6809], ["O", "1a", 0.7825, 0.942, 0.8567], ["O", "1a", 0.7891, 0.1598, 0.4416], ["O", "1a", 0.7928, 0.3446, 0.0533], ["O", "1a", 0.7916, 0.7558, 0.2417], ["F", "1a", 0.2488, 0.0773, 0.1399]], "relaxed_in": "r²SCAN+U+rVV10 (U = 1.7 eV on Mn)", "starting_structure": "a calculated one from the Materials Project"}, "values": {"sites": {"Mn1": {"Vzz_1e21_V_per_m2": 5.03, "asymmetry": 0.37, "Vzz_axis": "at 17° to its shortest bond (to O)", "isotope": "55Mn", "quadrupole_coupling_size_MHz": 40.1, "highest_NQR_line_MHz": 11.7}, "Mn2": {"Vzz_1e21_V_per_m2": 5.21, "asymmetry": 0.38, "Vzz_axis": "at 19° to its shortest bond (to O)", "isotope": "55Mn", "quadrupole_coupling_size_MHz": 41.6, "highest_NQR_line_MHz": 12.1}, "Mn3": {"Vzz_1e21_V_per_m2": 2.86, "asymmetry": 0.15, "Vzz_axis": "at 48° to its shortest bond (to O)", "isotope": "55Mn", "quadrupole_coupling_size_MHz": 22.8, "highest_NQR_line_MHz": 6.81}, "Mn4": {"Vzz_1e21_V_per_m2": 3.23, "asymmetry": 0.93, "Vzz_axis": "at 81° to its shortest bond (to O)", "isotope": "55Mn", "quadrupole_coupling_size_MHz": 25.7, "highest_NQR_line_MHz": 6.89}, "Mn5": {"Vzz_1e21_V_per_m2": 2.93, "asymmetry": 0.23, "Vzz_axis": "at 77° to its shortest bond (to O)", "isotope": "55Mn", "quadrupole_coupling_size_MHz": 23.4, "highest_NQR_line_MHz": 6.94}, "O1": {"Vzz_1e21_V_per_m2": -3.22, "asymmetry": 1.0, "isotope": "17O", "quadrupole_coupling_size_MHz": 1.99, "highest_NQR_line_MHz": 0.527}, "O2": {"Vzz_1e21_V_per_m2": 3.67, "asymmetry": 0.91, "isotope": "17O", "quadrupole_coupling_size_MHz": 2.27, "highest_NQR_line_MHz": 0.611}, "O3": {"Vzz_1e21_V_per_m2": -3.2, "asymmetry": 0.4, "isotope": "17O", "quadrupole_coupling_size_MHz": 1.98, "highest_NQR_line_MHz": 0.578}, "O4": {"Vzz_1e21_V_per_m2": -3.29, "asymmetry": 0.46, "isotope": "17O", "quadrupole_coupling_size_MHz": 2.04, "highest_NQR_line_MHz": 0.589}, "O5": {"Vzz_1e21_V_per_m2": -6.73, "asymmetry": 0.6, "isotope": "17O", "quadrupole_coupling_size_MHz": 4.17, "highest_NQR_line_MHz": 1.18}, "O6": {"Vzz_1e21_V_per_m2": -4.86, "asymmetry": 0.98, "isotope": "17O", "quadrupole_coupling_size_MHz": 3.01, "highest_NQR_line_MHz": 0.798}, "O7": {"Vzz_1e21_V_per_m2": -4.51, "asymmetry": 0.6, "isotope": "17O", "quadrupole_coupling_size_MHz": 2.79, "highest_NQR_line_MHz": 0.79}, "O8": {"Vzz_1e21_V_per_m2": -4.45, "asymmetry": 0.43, "isotope": "17O", "quadrupole_coupling_size_MHz": 2.75, "highest_NQR_line_MHz": 0.8}, "O9": {"Vzz_1e21_V_per_m2": -5.56, "asymmetry": 0.81, "isotope": "17O", "quadrupole_coupling_size_MHz": 3.44, "highest_NQR_line_MHz": 0.939}, "F": {"Vzz_1e21_V_per_m2": -5.85, "asymmetry": 0.94}}}, "ground_state": {"method": "r²SCAN+U+rVV10", "program": "dft", "energy_above_hull_meV_per_atom": 124, "magnetic_order": "ferromagnetic", "kind_of_order_is_decided_in_this_method": false}, "notes_on_the_results": {"notes": ["By Löwdin's projections, Mn1's d orbitals hold 4.96 electrons, and dxy + dx²−y² − (dxz + dyz)/2 − dz² is +0.04, with z along the axis of Vzz; Mn2's d orbitals hold 4.95 electrons, and dxy + dx²−y² − (dxz + dyz)/2 − dz² is +0.05, with z along the axis of Vzz; Mn4's d orbitals hold 4.96 electrons, and dxy + dx²−y² − (dxz + dyz)/2 − dz² is −0.01, with z along the axis of Vzz. These counts move charge from anions to cations, so they compare only between sites with like neighbours, and to about 0.03 electron. A positive imbalance makes Vzz more positive, but uneven p orbitals, which aren't counted, often outweigh it.", "Where the asymmetry is near 1, Vzz's sign and axis say little.", "The remaining notes are on the crystal's structure and ground state.", "The magnetic order is undecided, since the lowest states are too close to rank with confidence.", "The gap depends on the order: in r²SCAN+U+rVV10 and on the same k-points, another state, with opposed spins and no net moment, has a gap that is 0.28 eV wider.", "The electrons with a U may settle in several states, and this is the lowest that a search found in this cell."]}, "run_times": {"this_property": ["r²SCAN+U+rVV10 single point with electric field gradients (15 atoms, 320 k-points, spin-polarised): 2.0 min on 16 vCPUs (Intel Xeon).", "r²SCAN+U+rVV10 single point (15 atoms, 320 k-points, spin-polarised): 1.9 min on 16 vCPUs (Intel Xeon).", "Together these used 63 vCPU-minutes."]}}